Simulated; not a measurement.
{"material": "amorphous Ti₄₀Nb₁₁Bi₈Te₄₁ oxide", "nominal_atomic_percent": {"Bi": 2.65, "Nb": 3.65, "O": 66.83, "Te": 13.6, "Ti": 13.27}, "how_its_cells_were_made": "The learned potential PET-MAD-S 1.6 cooled 6 melts of about 98 atoms (starting temperature 3000 to 3500 K) at 66 to 76 K/ps, with its pressure corrected to DFT's, to 45% of their starting temperature, and then to 300 K in a few ps. VASP, in r²SCAN+rVV10 without spin, then relaxed each glass's atoms and volume at 0 K. Springs kept the hot anions from pairing. So fast a quench leaves more disorder than a real glass has, and the composition may really crystallise or unmix.", "cell": "Number 2 of 6. One cell's values scatter about the glass's.", "atoms_in_the_cell": {"Bi": 3, "Nb": 3, "O": 64, "Te": 13, "Ti": 13}, "structure": {"method": "A learned potential's quench, last relaxed in r²SCAN+rVV10 by our DFT code.", "cubic_cell_side_angstrom": 11.069, "positions_angstrom": {"Bi": [[10.55, 1.28, 5.01], [5.64, 9.4, 8.62], [8.13, 1.08, 0.92]], "Nb": [[7.55, 3.39, 3.93], [9.38, 4.16, 0.62], [3.34, 7.72, 2.84]], "O": [[1.47, 6.67, 6.55], [2.24, 2.66, 8.35], [6.69, 7.05, 9.26], [5.99, 4.67, 2.91], [4.13, 7.61, 10.32], [2.34, 8.25, 8.44], [4.89, 7.13, 1.99], [4.3, 8.95, 3.95], [9.92, 7.54, 3.83], [0.12, 4.06, 10.68], [10.54, 5.66, 8.2], [9.52, 9.88, 10.67], [0.69, 3.89, 6.24], [3.89, 8.01, 6.36], [0.61, 1.09, 6.89], [1.17, 10.43, 9.54], [4.96, 2.83, 7.67], [4.64, 5.86, 7.97], [7.65, 9.82, 7.98], [10.34, 2.44, 1.4], [6.21, 9.46, 5.54], [8.21, 2.96, 10.97], [8.26, 9.87, 4.43], [8.71, 5.51, 10.4], [4.84, 10.94, 7.16], [3.7, 10.24, 9.9], [9.51, 10.9, 6.17], [7.72, 5.31, 4.75], [6.04, 1.48, 0.91], [8.14, 9.32, 1.79], [0.19, 8.92, 6.23], [3.49, 4.72, 6.23], [2.52, 3.96, 0.88], [5.93, 5.51, 0.29], [3.2, 1.83, 6.01], [2.65, 9.24, 1.88], [1.96, 0.45, 3.56], [7.79, 1.87, 2.88], [10.81, 8.22, 9.0], [10.37, 1.17, 9.97], [3.85, 2.05, 2.28], [6.78, 7.47, 3.77], [4.7, 0.54, 4.59], [2.29, 3.32, 4.06], [3.31, 6.32, 4.39], [0.59, 0.09, 1.22], [10.77, 10.27, 3.84], [7.06, 1.13, 6.44], [0.6, 5.52, 4.07], [1.43, 6.57, 10.29], [2.01, 6.54, 1.92], [4.19, 4.41, 9.9], [6.19, 10.66, 10.27], [1.88, 4.99, 8.45], [8.02, 5.43, 7.43], [2.53, 10.13, 6.01], [10.72, 5.76, 1.45], [1.54, 8.25, 3.94], [8.57, 4.36, 2.28], [5.93, 2.96, 4.92], [11.05, 8.57, 1.66], [8.94, 2.94, 5.08], [8.8, 7.7, 6.17], [3.83, 1.69, 10.73]], "Te": [[0.56, 1.72, 0.18], [4.63, 6.29, 5.96], [6.63, 9.29, 3.6], [2.45, 8.81, 10.24], [10.47, 10.15, 8.98], [8.54, 6.62, 8.86], [6.6, 6.16, 2.01], [9.12, 5.87, 5.81], [9.39, 8.39, 0.79], [4.78, 0.12, 0.38], [2.39, 0.87, 7.44], [0.43, 3.81, 8.12], [4.29, 3.25, 0.79]], "Ti": [[1.83, 8.33, 5.82], [5.1, 6.16, 9.87], [1.0, 6.85, 8.38], [1.1, 10.13, 2.61], [1.92, 4.73, 5.06], [4.33, 10.06, 5.56], [0.3, 6.8, 2.9], [7.72, 10.55, 6.34], [3.2, 1.67, 3.92], [9.91, 8.99, 4.96], [5.37, 1.78, 6.2], [1.29, 5.35, 0.5], [3.73, 4.06, 8.15]]}}, "density": {"method": "The volume that VASP's r²SCAN+rVV10 gave after the learned potential's quench.", "known_error": "It was 4% from the measured density (root mean square) in 45 oxide glasses and dense films.", "g_per_cm3": 5.16}, "thermal_conductivity": {"method": "Calculated by the harmonic theory of Allen and Feldman, in r²SCAN+rVV10 without spin, by our plane-wave PAW DFT code. That relaxed the cell's atoms again at its volume, to 0.003 eV/Å, and found its force constants by perturbation theory, at 500 eV and Γ. They were interpolated to 4×4×4 wavevectors, with the long-ranged forces of the Born charges. A mode's diffusivity sums its couplings to the others by the heat flux, and we gave that sum's delta function a Gaussian's standard deviation of 1.1 meV, which is four spacings of the lower half of the modes. The modes have Bose–Einstein statistics, and the structure is frozen at every temperature. Anharmonicity, the long free paths of sound waves, any electrons' heat and a film's interfaces are left out.", "known_error": "It usually reads low, and it failed its check on films. For about 55 bulk oxide glasses at room temperature, it gave a median 0.8 of the measured value, and 0.65 to 1.1 for eight in ten. About a quarter of those were measured as diffusivities, which we multiplied by our own heat capacities. For 19 oxide and nitride films the median was 0.8 too, but that range was 0.5 to 1.6, and it predicted the changes between one laboratory's films no better than assuming none. In–Zn and In–Ga–Zn oxides read 0.45 to 0.75, and no oxide of Hf or Zr could be checked. Other temperatures are nearly unchecked, and the cold values can be much lower still, as Si₃N₄'s was at 100 K.", "at_300_k_w_per_m_k": 0.694, "along_x_y_and_z_at_300_k_w_per_m_k": [0.648, 0.781, 0.653], "by_temperature_w_per_m_k": {"100 K": 0.342, "150 K": 0.475, "200 K": 0.571, "250 K": 0.642, "300 K": 0.694, "400 K": 0.76, "500 K": 0.799, "600 K": 0.822}}, "dielectric_response": {"method": "Perturbation theory in r²SCAN+rVV10 by our DFT code, on a shifted 2×2×2 mesh, with the ions' part from the harmonic modes at Γ. One soft mode can dominate that part in a cell.", "known_error": "These weren't themselves checked against measurements. In 356 oxide cells both constants were a median 2% above those of a method in VASP, whose static constant erred by about 25% against measured oxides. That one was 1.6 to 1.8 times too high for five of nine films with much La or Zr, and only 0.4 to 0.6 of the four highest measured constants, those of Nb₂O₅, SrTa₂O₆, LaLuO₃ and a bismuth borate.", "electronic_dielectric_constant": 4.97, "static_dielectric_constant": 29.5, "mean_born_charges_e": {"Bi": 4.32, "Nb": 6.57, "O": -2.5, "Te": 4.55, "Ti": 5.24}}, "run_times": ["r²SCAN+rVV10 relaxation, perturbation theory with a field and Allen–Feldman sums in our DFT code (96 atoms): 583 s on 16 vCPUs (AMD EPYC)."]}